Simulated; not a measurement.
{"formula": "In3AlSb4", "space_group": "I-42m", "property": "point defect", "of": {"defect": "In on Al's site"}, "method": {"name": "r²SCAN+rVV10 supercell at one k-point, searched from several starting structures in PBEsol, corrected for its size, and set against HSE06's band edges", "program": "VASP 6.6.1, with our DFT code for the band edges and the permittivity, and pydefect 0.10.1 for the correction", "known_error": "This sort of defect wasn't checked systematically, but donors' levels deeper than 0.1 eV were 0.4 eV from measured ones on average, and anion vacancies' 0.6 eV; formation energies were 0.5 eV off for Schottky and Frenkel pairs, nearly all in halides, and a like calculation of neutral oxygen vacancies was 0.8 eV off."}, "notes": ["Charges from +2 to −2 were calculated, in a supercell of 48 atoms whose images lie 12.0 Å apart. There, at one mean-value k-point, away from Γ, VASP relaxed 17 defect structures with PBEsol, and then, with r²SCAN+rVV10, the best at each charge that the defect held. A relaxation stops, often at its first step in the second functional, once it is predicted to gain under 4 meV more in the first or 8 meV in the second, and that gain is counted. One that runs out of steps may have up to 50 meV left. The size correction (after Kumagai and Oba) uses a static permittivity of 15.1 to 15.2 by axis.", "An electron that might trap itself beside it wasn't sought. Only the nearest neighbours are listed, so longer bonds may be left out.", "The remaining notes are on the crystal's structure and ground state.", "Without spin–orbit coupling, a narrow gap in r²SCAN+rVV10 of a compound of Sb, Te, Hg or Tl can be too wide as well as too narrow.", "With spin–orbit coupling a gap in r²SCAN+rVV10 is usually too narrow, so it needn't be nearer the real one than the gap without."], "caution": "Some of these results are doubtful; see the notes after them.", "structure": {"cell": {"a": 6.425, "c": 12.845}, "sites": [["In", "2a", 0, 0, 0], ["In", "4d", 0, 0.5, 0.25], ["Al", "2b", 0, 0, 0.5], ["Sb", "8i", 0.2395, 0.2395, 0.3792]], "relaxed_in": "r²SCAN+rVV10", "starting_structure": "a guess, made by putting other elements into another crystal's structure, and relaxing or resizing it with learned potentials"}, "values": {"host_band_gap_eV": 0.83, "stable_charges": [0], "transition_levels": [], "formation_energy_with_fermi_level_at_valence_band_top_eV": {"0": 0.01}, "formation_energy_with_fermi_level_in_mid_gap_eV": 0.01, "growth_for_these_energies": {"favours_the_defect": "most", "chemical_potentials_from_elements_at_0_K_eV": {"In": 0.0, "Al": -0.08}, "in_equilibrium_with": ["solid InSb from the Materials Project", "solid InAlSb₂ from Alexandria"]}}, "ground_state": {"method": "r²SCAN+rVV10", "program": "our DFT code", "energy_above_hull_meV_per_atom": 1, "magnetic_order": "none"}, "notes_on_the_results": {"notes": ["Aligned by the mean electrostatic potential, HSE06's valence-band top lies 0.15 eV below r²SCAN+rVV10's, and its conduction-band bottom 0.10 eV above r²SCAN+rVV10's, whose gap is 0.59 eV with the supercell's settings. These values leave out spin–orbit coupling, which narrows the ground state's gap by 0.22 eV. Unless it is said below, a deep level stays put while those edges move, so its depth changes by that edge's shift.", "The defect is neutral at every Fermi level, with no level in the gap.", "At a charge of 0, it has 4 Sb at 2.80 Å, where Al had 4 Sb at 2.67 Å.", "With the Fermi level at the valence-band top, the formation energy is 3.49 eV at a charge of −2. By these runs that charge is never stable, and in a larger cell the defect may not keep it."]}, "run_times": {"this_property": ["Our DFT code, r²SCAN single point, 2 runs (8 atoms): 7 s (32 k-points) and 11 s (147 k-points) on 4 vCPUs (AMD EPYC).", "Our DFT code, r²SCAN single point with band energies, 3 runs (8 atoms): from 11 s (5×5×5 k-mesh, bands at 3 k-points) to 20 s (5×5×5 k-mesh, bands at 61 k-points) on 4 vCPUs, summing to 48 s.", "Our DFT code, HSE06 single point with band energies (8 atoms, 75 k-points, bands at 1 k-point): 52 s on 16 vCPUs (AMD EPYC).", "Our DFT code, r²SCAN DFPT Γ-point phonons, permittivity and Born charges with their ground state (8 atoms, 147 k-points, further k-points of its own for the field's response): 71 s on 16 vCPUs (AMD EPYC).", "pydefect, finite-size charge corrections, 14 runs: 2 to 3 s each on 4 vCPUs (AMD EPYC), summing to 35 s.", "Its runs, timed or not, include those on the perfect crystal, and any on an element, but not those behind its hull of competing phases."]}}